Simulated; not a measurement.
{"formula": "Sr5Co3F19", "space_group": "Cc", "property": "Bader charges", "method": {"name": "r²SCAN+U (U = 2.3 eV on Co), with Bader's analysis of the density", "program": "our DFT code", "known_error": "In our tests on over 100 crystals, our DFT code's and VASP's mean charges of an element differed by 0.01 e in the median, and by about 0.3 e at most, in perchlorates, where our DFT code's match a calculation with all the electrons."}, "notes": ["Sites are numbered by element in the order of the structure's list, and are given only where an element's atoms differ by 0.05 e or more.", "A Bader charge is not an oxidation state: in a salt it's usually smaller, and in an alloy it also counts how the atoms share the space.", "Our own script averages the atoms' charges, and gives any maximum of the density on a bond between two like atoms of a non-metal or metalloid to those atoms.", "The remaining notes are on the crystal's structure and ground state.", "In our tests on five chlorides and bromides, the gap in r²SCAN with a U was up to 1.5 eV too narrow. We have tested no fluoride, whose gap may be several eV too narrow.", "r²SCAN+U can choose the wrong magnetic order, or give one to a crystal that really has none.", "With a U, an order of the d orbitals can distort a crystal far more than it really does."], "caution": "The crystal's structure or ground state is in some doubt; see the notes after the results.", "values": {"mean_charges_e": {"Sr": 1.75, "Co": 1.99, "F": -0.77}, "charges_of_unlike_sites_e": {"F1": -0.73, "F2": -0.79, "F3": -0.75, "F4": -0.85, "F5": -0.77, "F6": -0.78, "F7": -0.79, "F8": -0.78, "F9": -0.78, "F10": -0.72, "F11": -0.79, "F12": -0.75, "F13": -0.79, "F14": -0.83, "F15": -0.75, "F16": -0.78, "F17": -0.79, "F18": -0.73, "F19": -0.76}, "mean_basin_volumes_Å3": {"Sr": 16.5, "Co": 7.3, "F": 13.8}}, "structure": {"cell": {"a": 15.747, "b": 14.114, "c": 7.254, "beta": 114.86}, "sites": [["Sr", "4a", 0, 0.027, 0], ["Sr", "4a", 0.0549, 0.2664, 0.7267], ["Sr", "4a", 0.2158, 0.4339, 0.4056], ["Sr", "4a", 0.2552, 0.0653, 0.9484], ["Sr", "4a", 0.4106, 0.2216, 0.5871], ["Co", "4a", 0.1521, 0.1721, 0.3419], ["Co", "4a", 0.3223, 0.3364, 0.0079], ["Co", "4a", 0.4815, 0.0017, 0.4823], ["F", "4a", 0.0325, 0.3845, 0.9634], ["F", "4a", 0.0551, 0.205, 0.0706], ["F", "4a", 0.0578, 0.0968, 0.3547], ["F", "4a", 0.0888, 0.0962, 0.7743], ["F", "4a", 0.1024, 0.4498, 0.6381], ["F", "4a", 0.1043, 0.279, 0.4402], ["F", "4a", 0.176, 0.0658, 0.1951], ["F", "4a", 0.2298, 0.2388, 0.888], ["F", "4a", 0.2309, 0.4035, 0.0758], ["F", "4a", 0.2427, 0.2524, 0.3433], ["F", "4a", 0.2479, 0.1114, 0.5871], ["F", "4a", 0.2817, 0.4184, 0.7822], ["F", "4a", 0.3578, 0.0561, 0.3429], ["F", "4a", 0.3737, 0.383, 0.5134], ["F", "4a", 0.3884, 0.2552, 0.2272], ["F", "4a", 0.4081, 0.4366, 0.1458], ["F", "4a", 0.4131, 0.2867, 0.9069], ["F", "4a", 0.4251, 0.1057, 0.0208], ["F", "4a", 0.4803, 0.0561, 0.736]], "relaxed_in": "r²SCAN+U (U = 2.3 eV on Co)", "starting_structure": "a calculated one from the Materials Cloud three-dimensional crystals database, as copied in the data set Massive Atomic Diversity"}, "ground_state": {"method": "r²SCAN+U", "program": "our DFT code", "energy_above_hull_meV_per_atom": 0, "magnetic_order": "antiferromagnetic"}, "notes_on_the_results": {"notes": ["The remaining notes are on the crystal's structure and ground state.", "The crystal's relaxation began in space group I4/m with 54 atoms in the primitive cell, and didn't keep that symmetry."]}, "run_times": {"this_property": ["Our DFT code, r²SCAN+U single point with Bader charges (54 atoms, 60 k-points, spin-polarised): 7.7 min on 16 vCPUs (Intel Xeon)."]}}